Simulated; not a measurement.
{"material": "amorphous Hf₆₀Ti₄₀ oxide", "nominal_atomic_percent": {"Hf": 20.0, "O": 66.67, "Ti": 13.33}, "how_its_cells_were_made": "The learned potential PET-MAD-S 1.6 cooled 6 melts of about 100 atoms (starting temperature 4100 to 4400 K) at 89 to 97 K/ps, with its pressure corrected to DFT's, to 45% of their starting temperature, and then to 300 K in a few ps. VASP, in r²SCAN+rVV10 without spin, then relaxed each glass's atoms and volume at 0 K. Springs kept the hot anions from pairing. So fast a quench leaves more disorder than a real glass has, and the composition may really crystallise or unmix.", "cell": "Number 1 of 6. One cell's values scatter about the glass's.", "atoms_in_the_cell": {"Hf": 20, "O": 66, "Ti": 13}, "structure": {"method": "A learned potential's quench, last relaxed in r²SCAN+rVV10 by our DFT code.", "cubic_cell_side_angstrom": 10.571, "positions_angstrom": {"Hf": [[3.13, 8.86, 3.6], [9.42, 8.2, 4.53], [0.66, 0.61, 8.15], [1.64, 4.02, 7.28], [6.26, 10.45, 10.17], [5.96, 3.49, 6.38], [3.17, 1.22, 6.32], [9.18, 5.86, 6.72], [6.28, 4.54, 2.55], [8.14, 1.89, 2.76], [1.59, 7.78, 6.95], [9.55, 8.27, 9.08], [3.61, 3.5, 3.89], [4.71, 6.05, 8.92], [2.63, 1.06, 1.22], [8.55, 2.79, 8.07], [6.51, 8.65, 7.04], [0.05, 3.62, 0.15], [8.26, 8.11, 1.44], [4.3, 6.4, 5.61]], "O": [[4.88, 7.62, 7.66], [5.34, 4.56, 4.59], [9.46, 4.76, 1.39], [8.91, 6.9, 10.52], [9.02, 4.33, 9.45], [2.93, 8.01, 5.48], [1.89, 7.4, 2.77], [0.07, 7.17, 5.79], [10.29, 4.12, 6.98], [4.76, 1.32, 10.45], [8.59, 6.33, 4.78], [4.96, 9.8, 2.94], [9.47, 1.13, 7.16], [4.94, 5.06, 7.13], [7.39, 6.2, 2.04], [0.5, 9.34, 3.95], [2.45, 7.85, 8.87], [10.01, 10.2, 9.57], [8.1, 3.88, 3.48], [9.84, 7.32, 2.62], [7.5, 0.56, 1.3], [3.02, 10.14, 7.52], [5.58, 9.71, 5.5], [2.9, 0.13, 4.51], [4.6, 2.24, 7.5], [1.31, 5.41, 0.98], [3.29, 6.18, 10.42], [7.77, 4.48, 6.72], [2.92, 5.44, 4.36], [1.12, 0.83, 6.05], [0.14, 6.69, 8.34], [9.61, 2.09, 1.28], [2.01, 2.77, 0.37], [4.61, 7.42, 3.65], [8.22, 7.51, 7.68], [6.23, 10.17, 8.23], [2.09, 0.09, 9.94], [2.03, 2.17, 7.92], [0.33, 9.19, 7.61], [6.41, 6.07, 9.79], [3.87, 1.78, 2.61], [7.32, 1.97, 6.42], [7.8, 9.1, 10.28], [9.72, 9.61, 1.52], [7.16, 0.65, 4.08], [1.32, 4.6, 9.27], [4.12, 4.07, 9.69], [2.27, 9.66, 1.84], [6.59, 3.38, 8.53], [7.68, 8.61, 3.33], [7.75, 1.35, 9.48], [8.36, 9.42, 5.83], [9.56, 1.25, 4.27], [2.54, 5.87, 7.05], [0.64, 7.92, 0.1], [2.52, 3.13, 5.55], [10.23, 2.1, 9.36], [6.95, 3.87, 0.81], [1.25, 1.32, 2.66], [0.13, 5.0, 3.93], [6.16, 2.47, 2.83], [4.38, 4.59, 1.95], [4.78, 2.03, 5.08], [6.22, 7.25, 5.48], [2.14, 3.88, 2.56], [4.67, 9.19, 10.31]], "Ti": [[9.13, 5.38, 3.12], [0.86, 0.57, 4.22], [7.88, 5.25, 0.04], [5.33, 0.96, 3.65], [6.01, 8.57, 4.13], [1.48, 6.44, 9.84], [9.04, 0.74, 0.09], [3.26, 9.47, 9.21], [8.41, 0.71, 5.66], [5.1, 2.64, 9.21], [2.99, 4.42, 0.71], [0.69, 8.63, 1.79], [1.59, 5.57, 3.09]]}}, "density": {"method": "The volume that VASP's r²SCAN+rVV10 gave after the learned potential's quench.", "known_error": "It was 4% from the measured density (root mean square) in 45 oxide glasses and dense films.", "g_per_cm3": 7.38}, "thermal_conductivity": {"method": "Calculated by the harmonic theory of Allen and Feldman, in r²SCAN+rVV10 without spin, by our plane-wave PAW DFT code. That relaxed the cell's atoms again at its volume, to 0.003 eV/Å, and found its force constants by perturbation theory, at 500 eV and Γ. They were interpolated to 4×4×4 wavevectors, with the long-ranged forces of the Born charges. A mode's diffusivity sums its couplings to the others by the heat flux, and we gave that sum's delta function a Gaussian's standard deviation of 1.2 meV, which is four spacings of the lower half of the modes. The modes have Bose–Einstein statistics, and the structure is frozen at every temperature. Anharmonicity, the long free paths of sound waves, any electrons' heat and a film's interfaces are left out.", "known_error": "It usually reads low, and it failed its check on films. For about 55 bulk oxide glasses at room temperature, it gave a median 0.8 of the measured value, and 0.65 to 1.1 for eight in ten. About a quarter of those were measured as diffusivities, which we multiplied by our own heat capacities. For 19 oxide and nitride films the median was 0.8 too, but that range was 0.5 to 1.6, and it predicted the changes between one laboratory's films no better than assuming none. In–Zn and In–Ga–Zn oxides read 0.45 to 0.75, and no oxide of Hf or Zr could be checked. Other temperatures are nearly unchecked, and the cold values can be much lower still, as Si₃N₄'s was at 100 K.", "at_300_k_w_per_m_k": 0.85, "along_x_y_and_z_at_300_k_w_per_m_k": [0.877, 0.835, 0.838], "by_temperature_w_per_m_k": {"100 K": 0.381, "150 K": 0.548, "200 K": 0.68, "250 K": 0.778, "300 K": 0.85, "400 K": 0.942, "500 K": 0.994, "600 K": 1.03}}, "dielectric_response": {"method": "Perturbation theory in r²SCAN+rVV10 by our DFT code, on a shifted 2×2×2 mesh, with the ions' part from the harmonic modes at Γ. One soft mode can dominate that part in a cell.", "known_error": "These weren't themselves checked against measurements. In 356 oxide cells both constants were a median 2% above those of a method in VASP, whose static constant erred by about 25% against measured oxides. That one was 1.6 to 1.8 times too high for five of nine films with much La or Zr, and only 0.4 to 0.6 of the four highest measured constants, those of Nb₂O₅, SrTa₂O₆, LaLuO₃ and a bismuth borate.", "electronic_dielectric_constant": 4.78, "static_dielectric_constant": 21.1, "mean_born_charges_e": {"Hf": 5.19, "O": -2.52, "Ti": 4.8}}, "run_times": ["r²SCAN+rVV10 relaxation, perturbation theory with a field and Allen–Feldman sums in our DFT code (99 atoms): 765 s on 16 vCPUs (AMD EPYC)."]}